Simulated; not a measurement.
{"formula": "PbCl2", "space_group": "Pnma", "property": "the gap in a hybrid whose exact exchange follows the crystal's screening at every distance", "method": {"name": "a range-separated dielectric-dependent hybrid, starting from the crystal as relaxed in r²SCAN+rVV10", "program": "dft", "run_in": "DD-RSH-CAM with spin–orbit coupling", "in_general": "DD-RSH-CAM (Chen et al., 2018, Phys. Rev. Materials 2, 073803) has full exact exchange at short range, and at long range a share 1/ε∞, by r²SCAN. Elements beyond Ni bring spin–orbit coupling, except beside some lanthanides. Zero-point motion is omitted. On 37 semiconductors without O or Cu, at measured cells, its mean error was 0.16 eV, and plain HSE06's 0.22. Many oxides' gaps are 0.5 to 1 eV too wide. The DFT code gives the permittivity, the screening and the levels. Our own scripts fit the range, and find the band edges, taking levels between the k-mesh's points from a like hybrid of shorter range."}, "structure": {"cell": {"a": 7.565, "b": 4.52, "c": 9.05}, "sites": [["Pb", "4c", 0.2382, 0.25, 0.0966], ["Cl", "4c", 0.0208, 0.25, 0.8382], ["Cl", "4c", 0.1422, 0.25, 0.4247]], "relaxed_in": "r²SCAN+rVV10", "starting_structure": "a measured one from the Crystallography Open Database"}, "values": {"band_gap_by_DD-RSH-CAM_in_eV": 4.93, "excess_of_the_least_direct_gap_over_the_band_gap_by_DD-RSH-CAM_in_eV": 0.18, "electronic_permittivity_by_r²SCAN": 4.72, "inverse_range_of_the_screening_in_Å⁻¹": 1.25}, "notes_on_the_results": {"notes": ["The DFT code calculated the crystal as relaxed in r²SCAN+rVV10, with no atom moved, and made its orbitals self-consistent in the dielectric-dependent hybrid DD-RSH-CAM. Here its share of exact exchange falls from 100% at short range to 21.2% at long range, and the rest is PBE's. The share is half way down when two electrons are 0.38 Å apart.", "The share at long range is the inverse of the electronic permittivity, which by perturbation theory in r²SCAN is 4.72, the mean of the principal values 4.60, 4.70 and 4.85.", "The inverse range, μ = 1.25 Å⁻¹, is fitted to the screening, as calculated at 1312 wavevectors in the random-phase approximation on r²SCAN's bands.", "Band gap in DD-RSH-CAM, with spin–orbit coupling: 4.93 eV, indirect, from a point near k = (0, 0.47, 0) to Γ. The least direct gap is 5.12 eV, at Γ. Without the coupling the band gap is 5.51 eV. The change that the coupling makes was found on a coarser k-mesh. Here k is in the reciprocal axes of the conventional cell."]}, "run_times": {"this_calculation": ["r²SCAN DFPT permittivity and Born charges with their ground state (12 atoms, 45 k-points, 96-point k-mesh for the field's response in a reduced basis): 2.0 min on 16 vCPUs (Intel Xeon).", "RPA@r²SCAN dielectric matrix at one q-point with its ground state (12 atoms, 2 k-points, 1,291 empty bands, 150 eV screening cutoff): 20 s on 16 vCPUs (AMD EPYC).", "DD-RSH-CAM single point, 2 runs (12 atoms): 24 s (16 k-points) and 25 s (18 k-points) on 16 vCPUs (AMD EPYC).", "DD-RSH-CAM's screened stand-in single point with band energies, 2 runs (12 atoms): 2.1 min (16 k-points, bands at 9 k-points) and 2.4 min (18 k-points, bands at 11 k-points) on 16 vCPUs (AMD EPYC).", "r²SCAN+SOC single point with band energies (12 atoms, 24 k-points, with a search for the band edges over many further k-points): 3.4 min on 16 vCPUs (AMD EPYC).", "DD-RSH-CAM+SOC single point (12 atoms, 18 k-points): 5.0 min on 16 vCPUs (AMD EPYC).", "DD-RSH-CAM's screened stand-in+SOC single point with band energies (12 atoms, 18 k-points, bands at 4 k-points): 6.3 min on 16 vCPUs (Intel Xeon).", "Together these used 5.9 vCPU-hours."]}}